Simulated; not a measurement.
{"formula": "Ba2Ru3O9", "space_group": "I23", "property": "band gap", "method": {"name": "HSE06, without phonons or spin–orbit coupling", "program": "dft", "known_error": "In our tests HSE06 left no gap in two magnets that are measured to have one of about 1 eV or more."}, "notes": ["The calculation keeps the crystal's symmetry, so it could miss a gap that needs orbitals or charges to order, or atoms to pair.", "Spin–orbit coupling, which is left out, can open a gap in a partly filled 4d or 5d shell.", "The remaining notes are on the crystal's structure and ground state.", "Without a U, r²SCAN can turn an insulating oxide or halide with moments into a metal.", "r²SCAN can give a metal moments that are too large, or that the real one lacks, and can choose the wrong order."], "caution": "The crystal's structure or ground state is in some doubt; see the notes after the results.", "structure": {"cell": {"a": 9.404}, "sites": [["Ba", "8c", 0.1881, 0.1881, 0.1881], ["Ru", "12e", 0.3495, 0.5, 0], ["O", "12d", 0.3515, 0, 0], ["O", "24f", 0.0156, 0.3507, 0.7066]], "relaxed_in": "r²SCAN", "starting_structure": "a guess, made by putting other elements into another crystal's structure, and relaxing or resizing it with learned potentials"}, "values": {"band_gap_eV": 0.0}, "ground_state": {"method": "r²SCAN", "program": "dft", "energy_above_hull_meV_per_atom": 0, "band_gap_eV": 0.0, "magnetic_order": "antiferromagnetic"}, "notes_on_the_results": {"notes": ["The remaining notes are on the crystal's structure and ground state.", "The ground state leaves out spin–orbit coupling, which is strong on Ru, and can change or remove the moments, and with them the order and any gap."]}, "run_times": {"this_property": ["HSE06 single point, 2 runs (56 atoms, 2×2×2 k-mesh, spin-polarised): 11 to 35 min each on 32 vCPUs (AMD EPYC).", "PBEsol+U single point (56 atoms, 4 k-points, spin-polarised): 50 s on 4 vCPUs (AMD EPYC).", "PBEsol+U single point (56 atoms, 4 k-points, spin-polarised): 74 s on 16 vCPUs (AMD EPYC).", "PBEsol+U search for the lowest filling of the orbitals (56 atoms, 4 k-points, spin-polarised, light settings): 9.1 min on 16 vCPUs (AMD EPYC).", "PBEsol+U single point, 5 runs (56 atoms, 4 k-points, spin-polarised): 35 s to 2.3 min each on 4 vCPUs (AMD EPYC), summing to 8.6 min.", "Together these used 27 vCPU-hours."]}}